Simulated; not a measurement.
{"formula": "ScZr2N3", "space_group": "P-3m1", "property": "orbital make-up of the electronic states", "method": {"name": "r²SCAN, with Löwdin's projections of the states", "program": "our DFT code", "known_error": "In our tests on 61 crystals, our DFT code and VASP agreed within 0.05 eV on a centre and 1 point on a share nine times in ten, but another choice of orbitals often changes a share by 10 to 60% of itself, and typically moves a centre by 0.1 eV, or by 0.3 for an early metal's d and 0.7 for a metal's p."}, "notes": ["Our DFT code projects the states on free atoms' orbitals, made orthogonal by Löwdin's method, and our own script averages over energy, so counts and shares are approximate.", "A shell's centre is the mean energy of the middle 80% of its filled states, over all its element's atoms, and its marks are the means around their 10% and 90% points. Its count includes its share of the bonds, so a formally empty shell has one too.", "What a shell has below the lowest energy that is counted, as in the 2s bands of N, O and F, is left out, so its count can be short.", "Energies are from the Fermi level, and states are counted down to −12 eV. A shell may have gaps between its marks, so its centre is a mean and needn't be a level. Weight in a distant band can pull a mark far out, and the centre too.", "Densities of states are of both spins, and are converged to about 5%, except beside narrow peaks and in dips. Those at the Fermi level are averaged over about 0.1 eV, so beside a steep edge they take in its tail.", "The rest of the states lies in shells that aren't named, such as most elements' outer s, or in no orbital, as between the atoms. Most metals' empty p shells aren't projected on, so their neighbours' counts and shares take in part of that weight.", "The d shell of Sc is wide enough to take in part of the neighbours' states, so its weight in the filled states and at the Fermi level can be too high."], "values": {"filled_shells": {"Sc 3d": {"electrons_per_atom": 1.5, "centre_eV": -4.11, "lower_mark_eV": -6.0, "upper_mark_eV": -0.8}, "Zr 4d": {"electrons_per_atom": 2.4, "centre_eV": -4.35, "lower_mark_eV": -6.6, "upper_mark_eV": -0.6}, "N 2p": {"electrons_per_atom": 4.2, "centre_eV": -4.92, "lower_mark_eV": -6.4, "upper_mark_eV": -3.5}}, "states_at_the_fermi_level_per_eV_per_atom": 0.26, "mean_states_per_eV_per_atom_in_ranges_from_the_fermi_level": {"−1.5 to 0 eV": 0.18, "−0.3 to 0 eV": 0.24, "0 to 0.3 eV": 0.29, "0 to 1.5 eV": 0.35}, "shares_at_the_fermi_level_percent": {"Zr 4d": 61, "Sc 3d": 19, "N 2p": 16, "the rest": 3}, "states_at_the_fermi_level_per_eV_per_atom_of_its_element": {"Sc 3d": 0.3, "Zr 4d": 0.48, "N 2p": 0.085}}, "structure": {"cell": {"a": 3.22, "c": 7.901}, "sites": [["Sc", "1a", 0, 0, 0], ["Zr", "2d", "1/3", "2/3", 0.3326], ["N", "1b", 0, 0, 0.5], ["N", "2d", "1/3", "2/3", 0.8352]], "relaxed_in": "r²SCAN", "starting_structure": "a calculated one from the Open Quantum Materials Database"}, "ground_state": {"method": "r²SCAN", "program": "our DFT code", "energy_above_hull_meV_per_atom": 12, "magnetic_order": "none"}, "notes_on_the_results": {"notes": ["Within 1.5 eV of the Fermi level the density of states, per eV and atom and averaged over about 0.1 eV, is highest (0.43) at the upper end of that range. Within 1.5 eV of the Fermi level it is lowest (0.12) at the lower end of that range.", "The remaining notes are on the crystal's structure and ground state.", "Another structure of this formula, one from Alexandria in space group Immm, lies 10 meV per atom below the crystal."]}, "run_times": {"this_property": ["Our DFT code, r²SCAN single point with density of states (6 atoms, 845 k-points, 4,761-point k-mesh for the density of states): 10 s on 16 vCPUs (AMD EPYC)."]}}